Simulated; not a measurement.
{"formula": "La4Ni3O10", "space_group": "Cmce", "property": "optical response and colour of a metal", "method": {"name": "r²SCAN+U (U = 2.4 eV on Ni)", "program": "dft", "known_error": "In our tests on 21 metals, its reflectance near 633 nm missed the measured one by 4 percentage points in the median, but by 19 to 28 in copper, TiN and AuAl₂, and in an earlier test by 38 in VN."}, "notes": ["The spectrum is that of independent particles, without local fields or spin–orbit coupling. The free electrons' damping isn't calculated, but taken as 0.1 eV. The transitions between bands are smeared by 0.1 eV, and their lifetimes, which would smooth peaks and dips, are left out.", "A reflectance is a flat surface's at normal incidence, and the colour is that of its mirror reflection in daylight. They and ε are means over polarisations. The film is free-standing and has that mean ε, and the sunlight is AM1.5G. The sphere is far smaller than the wavelength, and a value for a range is a mean over photon energy. The dip is the lowest clear local minimum from 390 to 750 nm, and its place is only rough.", "These are the figures of the magnetic order that is given, and can change much with that order. The plasma energy and colour can be far off if the moments are false. r²SCAN+U misplaces the f levels of La, so the transitions from or to them are unreliable.", "The lowest plasmon is taken as the first energy at which ε₁ rises through zero with an ε₂ under 2, or under 5 if that zero is sharp. The strongest peak of energy loss can lie far higher. Over 8 eV ε₁ often grazes zero, so the plasmon can be many eV wide, and another zero could have counted. Its energy hasn't been tested against measurement.", "The remaining notes are on the crystal's structure and ground state.", "r²SCAN+U can choose the wrong magnetic order, or give one to a crystal that really has none."], "caution": "The crystal's structure or ground state is in some doubt; see the notes after the results.", "values": {"unscreened_plasma_energy_of_free_electrons_eV": 2.05, "least_unscreened_plasma_energy_over_polarisations_eV": 0.19, "polarisation_of_plasmon_and_onset": "along a", "lowest_plasmon_eV": 11.99, "interband_onset_eV": null, "reflectance_percent": {"450 nm": 12, "550 nm": 11, "633 nm": 10, "650 nm": 11}, "permittivity_at_633_nm": {"ε1": 2.5, "ε2": 1.9}, "dip_in_reflectance": {"wavelength_nm": 610, "reflectance_percent": 10}, "interband_ε2": {"0.5 eV": 1.9, "0.75 eV": 4.6, "1 eV": 5.8, "1.25 eV": 5.3, "1.5 eV": 4.1, "2 eV": 1.8, "3 eV": 1.1, "5 eV": 1.4}, "colour_CIELAB": {"L*": 39, "a*": 1, "b*": -3, "C*": 3}, "sunlight_absorbed_by_an_opaque_piece_percent": 78, "daylight_through_a_10_nm_film_percent": 83, "width_of_hyperbolic_range_eV": 0.33, "absorption_of_a_small_sphere_in_water_um2_per_um3": {"400 to 700 nm": 7.4, "700 to 1350 nm": 14}, "mean_interband_ε2_from_800_to_2500_nm": 4.7}, "structure": {"cell": {"a": 5.423, "b": 27.914, "c": 5.519}, "sites": [["La", "8f", 0, 0.0678, 0.4983], ["La", "8f", 0, 0.1989, 0.4891], ["Ni", "4a", 0, 0, 0], ["Ni", "8f", 0, 0.1388, 0.9979], ["O", "8e", 0.25, 0.0101, 0.25], ["O", "8e", 0.25, 0.1323, 0.25], ["O", "8e", 0.25, 0.3533, 0.25], ["O", "8f", 0, 0.0675, 0.9359], ["O", "8f", 0, 0.2165, 0.0443]], "relaxed_in": "r²SCAN+U (U = 2.4 eV on Ni)", "starting_structure": "a measured one from the Crystallography Open Database"}, "ground_state": {"method": "r²SCAN+U", "program": "dft", "energy_above_hull_meV_per_atom": 0, "magnetic_order": "ferromagnetic", "kind_of_order_is_decided_in_this_method": false}, "notes_on_the_results": {"notes": ["The free electrons' plasma energy is 2.05 eV (2.7 along a, 0.2 along b and 2.3 along c). The plasmon is given for light polarised along a, where the crystal conducts best. That polarisation's ε₁ first rises through zero at 1.10 eV, but with an ε₂ of 4.9 that is too damped to count as a plasmon. With such a loss a zero counts only if its width is under a fifth of its energy, and this one's width is more than that energy. The lowest zero that is sharp, or has little loss, is the plasmon at 11.99 eV.", "Up to 8 eV, the mean ε₂ of the transitions between bands has local peaks of 5.8 at 1.0 eV, 1.5 at 3.6 eV and 5.2 at 6.1 eV. For light polarised along a, the ε₂ of the transitions between bands is already over 1 at 0.3 eV, the lowest energy that is looked at, so no onset is given. But it falls under 1 higher up. Counting only energies below 5 eV, it stays there longest from 4.21 eV, and that stretch ends at 4.57 eV. A clear window, in which it stays under 1 just above the plasmon, is looked for only where the plasmon lies under 5 eV.", "At 633 nm, depending on the polarisation, it reflects 7% along a, 14% along b and 10% along c, a contrast of 7 points.", "Between 0.5 and 5 eV, a small sphere of it in water absorbs with its most prominent peak at 1.48 eV, where its cross-section for each volume is 18 μm² per μm³ and ε is −0.17 + 3.0i for the polarisation that absorbs most. The sphere's plasmon needs ε₁ near −3.5 and a small ε₂.", "From 0.39 eV to 0.72 eV the crystal is hyperbolic: ε₁ is negative for one polarisation and positive for another, and in both larger in size than ε₂. The loss matters least at 0.47 eV, where ε is −22 + 8.6i along a, 7.8 + 2.1i along b and −21 + 6.4i along c. Its lower end is set by the positive ε₁, and just beyond it ε is 5.3 + 5.8i along b. Its upper end is set by the negative ε₁, and just beyond it ε is −5.8 + 5.9i along a.", "The remaining notes are on the crystal's structure and ground state.", "The magnetic order is undecided, since the lowest states are too close to rank with confidence.", "The crystal comes out as a metal with its U, which suits insulators: a U favours moments, and an order of charges or orbitals that would open a gap can be missed."]}, "run_times": {"this_property": ["r²SCAN+U single point with independent-particle optics (34 atoms, 240 k-points, 259 empty bands, spin-polarised): 5.6 h on 16 vCPUs (AMD EPYC)."]}}